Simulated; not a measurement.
{"formula": "Sc4Ir5In", "space_group": "P4/mmm", "property": "electric field gradients and quadrupole couplings", "method": {"name": "r²SCAN", "program": "dft", "known_error": "These runs use's own PAW data, which differ from the ground state's."}, "notes": ["The gradients are for atoms at rest. Vzz is the tensor's principal value of largest size. A coupling is the size of eQVzz/h, for the isotope's tabulated quadrupole moment Q (Stone, IAEA, INDC(NDS)-0833, 2021). A site's number counts its element's sites in the structure's order.", "Spin–orbit coupling is left out, which can move the gradients at and beside Ir and In. In our tests it moved some heavy elements' by next to nothing, and Bi's in Bi₂Se₃ by over half."], "caution": "Some of these results are doubtful; see the notes after them.", "structure": {"cell": {"a": 3.225, "c": 15.943}, "sites": [["Sc", "2g", 0, 0, 0.1002], ["Sc", "2g", 0, 0, 0.3005], ["Ir", "1c", 0.5, 0.5, 0], ["Ir", "2h", 0.5, 0.5, 0.1991], ["Ir", "2h", 0.5, 0.5, 0.3974], ["In", "1b", 0, 0, 0.5]], "relaxed_in": "r²SCAN", "starting_structure": "a calculated one from the Alexandria database"}, "values": {"sites": {"Sc1": {"Vzz_1e21_V_per_m2": 0.42, "asymmetry": 0.0, "isotope": "45Sc", "quadrupole_coupling_size_MHz": 2.26, "highest_NQR_line_MHz": 0.484}, "Sc2": {"Vzz_1e21_V_per_m2": 0.78, "asymmetry": 0.0, "isotope": "45Sc", "quadrupole_coupling_size_MHz": 4.13, "highest_NQR_line_MHz": 0.885}, "Ir1": {"Vzz_1e21_V_per_m2": -4.71, "asymmetry": 0.0, "Vzz_axis": "along c", "isotope": "191Ir", "quadrupole_coupling_size_MHz": 92.9, "highest_NQR_line_MHz": 46.4}, "Ir2": {"Vzz_1e21_V_per_m2": -3.22, "asymmetry": 0.0, "Vzz_axis": "along c", "isotope": "191Ir", "quadrupole_coupling_size_MHz": 63.6, "highest_NQR_line_MHz": 31.8}, "Ir3": {"Vzz_1e21_V_per_m2": -9.74, "asymmetry": 0.0, "Vzz_axis": "along c", "isotope": "191Ir", "quadrupole_coupling_size_MHz": 192, "highest_NQR_line_MHz": 96.1}, "In": {"Vzz_1e21_V_per_m2": -3.63, "asymmetry": 0.0, "isotope": "115In", "quadrupole_coupling_size_MHz": 67.7, "highest_NQR_line_MHz": 11.3}}}, "ground_state": {"method": "r²SCAN", "program": "dft", "energy_above_hull_meV_per_atom": 24, "magnetic_order": "none"}, "notes_on_the_results": {"notes": ["By Löwdin's projections in the DFT code, Ir1's d orbitals hold 8.12 electrons, and dxy + dx²−y² − (dxz + dyz)/2 − dz² is +0.02, with z along the axis of Vzz; Ir2's d orbitals hold 8.11 electrons, and dxy + dx²−y² − (dxz + dyz)/2 − dz² is +0.03, with z along the axis of Vzz; Ir3's d orbitals hold 8.18 electrons, and dxy + dx²−y² − (dxz + dyz)/2 − dz² is −0.05, with z along the axis of Vzz. These counts move charge from anions to cations, so they compare only between sites with like neighbours, and to about 0.03 electron. A positive imbalance makes Vzz more positive, but uneven p orbitals, which aren't counted, often outweigh it.", "The gradient at Ir1, Ir2 and Ir3 is less sure than the known error says.", "At Sc1, Sc2 and In, a coarser mesh of k-points may change the gradient by up to a quarter, or by 0.04 × 10²¹ V/m² where it is small.", "The remaining notes are on the crystal's structure and ground state.", "Another structure of this formula, one from our own calculations in space group R-3m, lies 24 meV per atom below the crystal."]}, "run_times": {"this_property": ["r²SCAN single point with electric field gradients (10 atoms, 2,400 k-points): 79 s on 4 vCPUs (Intel Xeon).", "r²SCAN single point with electric field gradients on a coarser k-mesh as a check (10 atoms, 1,176 k-points): 36 s on 4 vCPUs (Intel Xeon).", "r²SCAN single point (10 atoms, 512 k-points): 27 s on 4 vCPUs (AMD EPYC).", "Together these used 9.5 vCPU-minutes."]}}